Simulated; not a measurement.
{"formula": "Ba4P2O", "space_group": "Cmce", "property": "electronic permittivity and Born charges", "method": {"name": "HSE06 perturbation theory, with the ions held, on the structure from r²SCAN+rVV10", "program": "dft", "known_error": "In our tests of HSE06 on 19 crystals without moments, the electronic permittivity was typically 2% from the measured one, and at worst 35% too low."}, "notes": ["The indices and the reflectance, at normal incidence, hold well below the gap and above the vibrations, and the polarisability is by Clausius and Mossotti's relation. A single permittivity is a mean over directions, and the single index and the reflectance follow from the mean electronic permittivity. The principal indices are listed lowest first, and the birefringence is their spread.", "Tensors have x along a and y in the plane of a and b, and a Born tensor is that of the atom at its site's listed position, with a row for each direction of the field. An element's sites are numbered in the structure's order.", "The structure's stability wasn't tested in HSE06.", "The remaining notes are on the crystal's structure and ground state.", "The gap in r²SCAN+rVV10 is typically 20 to 30% too narrow, by our tests."], "caution": "Some of these results are doubtful; see the notes after them.", "values": {"electronic_permittivity": 6.7, "refractive_index": 2.59, "principal_refractive_indices": [2.51, 2.579, 2.671], "birefringence": 0.161, "reflectance_below_the_gap": 0.196, "electronic_polarisability_Å3_per_formula_unit": 34.4, "electronic_permittivity_tensor": [[6.65, 0, 0], [0, 6.3, 0], [0, 0, 7.13]], "born_charges_e": [{"site": "Ba1", "mean": 2.59, "tensor": [[2.7, 0, -0.15], [0, 2.14, 0], [-0.01, 0, 2.95]]}, {"site": "Ba2", "mean": 2.45, "tensor": [[2.44, 0, 0], [0, 2.53, 0.26], [0, 0.39, 2.38]]}, {"site": "P", "mean": -3.55, "tensor": [[-3.53, 0, 0], [0, -3.4, -0.28], [0, 0.06, -3.7]]}, {"site": "O", "mean": -3.0, "tensor": [[-3.2, 0, 0], [0, -2.53, 0.08], [0, -0.09, -3.26]]}]}, "structure": {"cell": {"a": 7.13, "b": 16.552, "c": 7.447}, "sites": [["Ba", "8e", 0.25, 0.0178, 0.25], ["Ba", "8f", 0, 0.1763, 0.9414], ["P", "8f", 0, 0.1351, 0.5214], ["O", "4a", 0, 0, 0]], "relaxed_in": "r²SCAN+rVV10", "starting_structure": "a calculated one from the Materials Project"}, "ground_state": {"method": "r²SCAN+rVV10", "program": "dft", "energy_above_hull_meV_per_atom": 0, "magnetic_order": "none"}, "notes_on_the_results": {"notes": ["Where the gap without exact exchange is narrow or closed, as it is here, HSE06's electronic permittivity can be far off."]}, "run_times": {"this_property": ["HSE06 single point (14 atoms, 3×3×3 k-mesh): 22 s on 16 vCPUs (AMD EPYC).", "HSE06 DFPT permittivity and Born charges with their ground state (14 atoms, 3×3×3 k-mesh, 4×4×4 k-mesh for the field's response in a reduced basis, 2×2×2 k-mesh for the exact exchange in that response): 39 min on 32 vCPUs (AMD EPYC).", "Together these used 21 vCPU-hours."]}}